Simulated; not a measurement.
{"formula": "Sc2ZrPdCu2Al3", "space_group": "Amm2", "property": "relaxed structure and formation energy", "method": {"name": "r²SCAN", "program": "dft", "known_error": "On alloys and other crystals with few anions or none in our tests, it missed measured formation enthalpies by 0.05 eV per atom and volumes by 1.5% on average. Its competing phases and elements may have used any of our builds. Put on one zero, their energies agreed within 0.13 meV per atom in nine of ten, but about one magnetic run in fifty ended in another state."}, "notes": ["A learned potential took the relaxation's first steps, and DFT finished it. No distortion of lower symmetry was looked for, except any that an order of spins or orbitals brings, so the crystal may be unstable against one.", "The hull is built from a list of measured and predicted phases of these elements, in the same method. Most of those were relaxed by a learned potential and then loosely by DFT, which in a few left the potential's cell as it was.", "In our tests the cohesive energies of 22 transition metals missed by 0.4 eV per atom on average, and a compound carries its elements' errors in proportion.", "The states at the Fermi level are averaged over about 0.1 eV.", "A label such as Al1 counts that element's sites, in the structure's order.", "Our list of phases has no other structure of this formula, so none was compared."], "structure": {"cell": {"a": 4.092, "b": 11.395, "c": 6.548}, "sites": [["Sc", "4d", 0, 0.2114, 0], ["Zr", "2a", 0, 0, 0.3683], ["Pd", "2a", 0, 0, 0.7968], ["Cu", "4e", 0.5, 0.167, 0.2908], ["Al", "2b", 0.5, 0, 0.0393], ["Al", "4e", 0.5, 0.1223, 0.6653]], "relaxed_in": "r²SCAN", "before_relaxation": {"source": "a calculated one from the Open Quantum Materials Database", "space_group": "Amm2", "cell": {"a": 3.845, "b": 11.786, "c": 6.759}, "sites": [["Sc", "4d", 0, 0.2085, 0], ["Zr", "2a", 0, 0, 0.3741], ["Pd", "2a", 0, 0, 0.7982], ["Cu", "4e", 0.5, 0.1682, 0.292], ["Al", "2b", 0.5, 0, 0.0475], ["Al", "4e", 0.5, 0.1249, 0.6639]]}}, "values": {"formation_energy_eV_per_atom": -0.604, "energy_above_hull_meV_per_atom": 20, "cohesive_energy_eV_per_atom": 4.65, "band_gap_eV": 0.0, "states_at_fermi_level_per_eV_per_atom": 0.68, "unenhanced_sommerfeld_coefficient_mJ_per_K2_per_mol_of_atoms": 1.59, "density_g_per_cm3": 5.39, "volume_Å3_per_atom": 16.96, "magnetic_order": "none", "dimensions_of_bonding": 3, "is_polar": true, "nearest_neighbours_Å": {"Cu–Al": 2.5, "Pd–Al": 2.59, "Sc–Pd": 2.75, "Zr–Pd": 2.81}, "neighbours": {"Sc": "1 Pd at 2.75 Å, 4 Cu (2 at 2.83 and 2 at 2.84 Å), 6 Al (2 at 2.99 and 4 at 3.17 Å), 2 Sc at 3.39 Å and 2 Zr at 3.40 and 3.41 Å", "Zr": "1 Pd at 2.81 Å, 4 Cu at 2.84 Å, 6 Al (2 at 2.97 and 4 at 3.15 Å) and 4 Sc (2 at 3.40 and 2 at 3.41 Å)", "Pd": "6 Al (2 at 2.59 and 4 at 2.62 Å), 2 Sc at 2.75 Å and 1 Zr at 2.81 Å", "Cu": "3 Al (1 at 2.50, 1 at 2.52 and 1 at 2.54 Å), 4 Sc (2 at 2.83 and 2 at 2.84 Å) and 2 Zr at 2.84 Å", "Al1": "2 Cu at 2.52 Å, 2 Pd at 2.59 Å, 2 Al at 2.82 Å, 2 Zr at 2.97 Å and 4 Sc at 3.17 Å", "Al2": "2 Cu at 2.50 and 2.54 Å, 2 Pd at 2.62 Å, 2 Al at 2.79 and 2.82 Å, 4 Sc (2 at 2.99 and 2 at 3.17 Å) and 2 Zr at 3.15 Å"}, "shortest_distances_of_other_pairs_Å": {"Cu–Cu": 3.78}, "lowest_mixture_of_other_formulas": [{"formula": "ScZr2Cu3Al3", "space_group": "Amm2", "share_of_atoms": 0.5, "formation_energy_eV_per_atom": -0.484, "structure_is_from": "OQMD"}, {"formula": "Sc6Pd5Al7", "space_group": "P6_3/mcm", "share_of_atoms": 0.333, "formation_energy_eV_per_atom": -0.864, "structure_is_by_analogy": true}, {"formula": "ScCu2Al", "space_group": "Fm-3m", "share_of_atoms": 0.074, "formation_energy_eV_per_atom": -0.435, "structure_is_from": "the Materials Project"}, {"formula": "ScCuAl", "space_group": "P-62m", "share_of_atoms": 0.056, "formation_energy_eV_per_atom": -0.493, "structure_is_by_analogy": true}, {"formula": "ScPd", "space_group": "Pm-3m", "share_of_atoms": 0.037, "formation_energy_eV_per_atom": -0.908, "structure_is_from": "the Materials Project"}], "energy_above_that_mixture_meV_per_atom": 20}, "notes_on_the_results": {"notes": ["The formation energy is relative to hcp Sc (ferromagnetic in r²SCAN, unlike the real metal; the moments lower that metal by about 40 meV per Sc atom), ω-Zr (lower in r²SCAN than its usual form), fcc Pd (ferromagnetic in r²SCAN, unlike the real metal; the moments lower that metal by about 10 meV per Pd atom), fcc Cu and fcc Al.", "No lower state came from starting with parallel spins. The first, coarse run had moments, which died in the relaxation."]}, "run_times": {"relaxation_and_ground_state": ["The learned potential PET-MAD, first guess at the structure, which DFT may not use (9 atoms): 10 s on 4 vCPUs (AMD EPYC).", "r²SCAN single point, 5 runs (9 atoms): from 15 s (224 k-points, light settings) to 39 s (648 k-points) on 4 vCPUs (AMD EPYC), summing to 2.1 min.", "r²SCAN relaxation, 3 runs (9 atoms): from 12 s (648 k-points, 4 steps) to 36 s (240 k-points, spin-polarised, 7 steps) on 16 vCPUs (AMD EPYC), summing to 81 s.", "r²SCAN single point with band energies (9 atoms, 288 k-points, bands at 237 k-points): 15 s on 16 vCPUs (AMD EPYC).", "Together these used 35 vCPU-minutes."]}}